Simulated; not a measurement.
{"formula": "AgCuAl2S4", "space_group": "I-42m", "property": "Seebeck coefficient against doping and temperature", "of": {"carriers": "holes"}, "method": {"name": "Boltzmann equation at a constant relaxation time, on HSE06's bands with spin–orbit coupling, as our own script fitted them to its levels and r²SCAN's", "program": "The DFT code and BoltzTraP2 26.3.1", "known_error": "In our only tests with gaps over 1 eV in r²SCAN, on three oxides and TiCoSb, whose gaps reach 2.2 eV, it fell short of all 14 measured coefficients, typically by a third."}, "notes": ["BoltzTraP2 interpolated the bands from 127 k-points that symmetry leaves distinct, and misses further points near the edges by about 1 meV.", "Each mass is that of one parabolic band with as many holes and the same conductivity or Seebeck coefficient.", "The values without an axis are for grains of all orientations side by side.", "While one sign of carrier conducts, the coefficient depends on how the relaxation time changes with energy, and not on its length. The second set of values has scattering in proportion to the density of states, which in doped crystals missed measurements by more, nearly always falling short, and sometimes had the wrong sign.", "Doping only moves the Fermi level in the static crystal's bands, which is crude at 10²¹ per cm³. Phonon drag and polarons are left out, and whether the crystal can be so doped or so heated isn't calculated.", "The remaining notes are on the crystal's structure and ground state.", "r²SCAN puts Cu's and Ag's filled d levels too high, so such a compound's gap is typically 0.6 to 1.1 eV too narrow, and can close."], "structure": {"cell": {"a": 5.307, "c": 11.192}, "sites": [["Ag", "2a", 0, 0, 0], ["Cu", "2b", 0, 0, 0.5], ["Al", "4d", 0, 0.5, 0.25], ["S", "8i", 0.2329, 0.2329, 0.3651]], "relaxed_in": "r²SCAN", "starting_structure": "a calculated one from the Alexandria database"}, "values": {"net_doping_per_cm3": [1e+18, 1e+19, 1e+20, 1e+21], "seebeck_coefficient_microvolt_per_K": {"300 K": [585, 388, 203, 78], "600 K": [702, 504, 310, 151], "900 K": [771, 573, 377, 196]}, "seebeck_coefficient_with_scattering_by_density_of_states_microvolt_per_K": {"300 K": [496, 303, 137, 16], "600 K": [610, 413, 221, 60], "900 K": [678, 480, 285, 109]}, "seebeck_coefficient_by_axis_microvolt_per_K": {"a": {"300 K": [590, 394, 209, 86], "600 K": [714, 517, 324, 164], "900 K": [785, 587, 391, 208]}, "c": {"300 K": [577, 380, 194, 63], "600 K": [679, 481, 287, 122], "900 K": [741, 543, 347, 165]}}, "conductivity_over_relaxation_time_1e18_per_ohm_m_s": {"300 K": [0.023, 0.23, 2.2, 18], "600 K": [0.019, 0.19, 1.9, 16], "900 K": [0.016, 0.16, 1.5, 14]}, "conductivity_over_relaxation_time_by_axis_1e18_per_ohm_m_s": {"a": {"300 K": [0.02, 0.2, 2.0, 18], "600 K": [0.019, 0.19, 1.8, 17], "900 K": [0.016, 0.16, 1.6, 15]}, "c": {"300 K": [0.028, 0.28, 2.7, 19], "600 K": [0.021, 0.21, 2.0, 15], "900 K": [0.015, 0.15, 1.5, 12]}}, "fermi_level_below_the_valence_band_top_eV": {"300 K": [-0.1, -0.04, 0.03, 0.16], "600 K": [-0.28, -0.16, -0.03, 0.12], "900 K": [-0.49, -0.31, -0.13, 0.08]}, "conductivity_mass_in_electron_masses": {"300 K": [1.2, 1.2, 1.3, 1.5], "600 K": [1.5, 1.5, 1.5, 1.7], "900 K": [1.8, 1.8, 1.8, 2.0]}, "seebeck_mass_in_electron_masses": {"300 K": [2.0, 2.0, 2.1, 2.7], "600 K": [2.5, 2.5, 2.6, 3.1], "900 K": [2.9, 2.9, 2.9, 3.1]}, "highest_power_factor_over_relaxation_time_1e10_W_per_m_K2_s": {"300 K": 11, "600 K": 37, "900 K": 53}, "doping_at_that_power_factor_per_cm3": {"300 K": 1e+21, "600 K": 1e+21, "900 K": 1e+21}, "seebeck_coefficient_at_that_power_factor_microvolt_per_K": {"300 K": 78, "600 K": 151, "900 K": 196}, "with_a_coefficient_of_at_least_100_microvolt_per_K": {"highest_power_factor_over_relaxation_time_1e10_W_per_m_K2_s": {"300 K": 11}, "doping_at_that_power_factor_per_cm3": {"300 K": 3e+20}, "seebeck_coefficient_at_that_power_factor_microvolt_per_K": {"300 K": 121}}, "gap_of_these_bands_eV": 2.56}, "ground_state": {"method": "r²SCAN", "program": "dft", "energy_above_hull_meV_per_atom": 39, "magnetic_order": "none"}, "notes_on_the_results": {"notes": ["The bands are r²SCAN's, corrected by a fit to HSE06's own levels at 56 k-points. Near the edges the fit misses a point that is left out of it by about 2 meV, on average.", "The bands have a gap of 2.56 eV, against a gap of 1.80 eV in r²SCAN with spin–orbit coupling.", "Within 0.3 eV of their top, the valence bands have maxima at Γ (one valley), at Γ (one valley, 0.03 eV lower), at the zone-boundary point k = (0.5, 0.5, 0) (2 valleys, 0.21 eV lower) and at the zone-boundary point k = (0.5, 0.5, 0.5) (2 valleys, in one spin–orbit branch, 0.26 eV lower). Here k is in the reciprocal axes of the conventional cell. Valleys with a barrier of under 15 meV between them count as one. Where the coupling parts the spins, a valley that is named for a point may lie beside it.", "The highest power factor is sought among the dopings of 10¹⁷ to 10²¹ per cm³ that give the coefficient the carriers' own sign, and leave the Fermi level within 0.5 eV of the gap. At 300, 600 and 900 K it is still rising at one of those limits. At 300 K its coefficient is under 100 μV/K in size, so the carriers' own conduction of heat would leave a poor thermoelectric."]}, "run_times": {"this_property": ["r²SCAN+SOC single point with band energies, 2 runs (8 atoms, 75 k-points): 11 s (bands at 30 k-points) and 16 s (bands at 79 k-points) on 16 vCPUs (AMD EPYC).", "r²SCAN+SOC single point with band energies, 4 runs (8 atoms, 75 k-points): from 15 s (bands at 10 k-points) to 25 s (bands at 19 k-points) on 4 vCPUs, summing to 73 s.", "Gaussian-process model of a hybrid's correction to the bands, 3 runs: 1 to 2 s each on 4 vCPUs (AMD EPYC), summing to 5 s.", "HSE06+SOC single point with band energies, 2 runs (8 atoms, 32 k-points, light settings): 71 s (bands at 20 k-points) and 99 s (bands at 28 k-points) on 16 vCPUs (AMD EPYC).", "BoltzTraP2, band interpolation and Boltzmann transport (8 atoms, 14 bands, 127 irreducible k-points): 5 s on 4 vCPUs (AMD EPYC).", "BoltzTraP2, band interpolation and search for valleys (8 atoms, 14 bands, 127 irreducible k-points): 2 s on 4 vCPUs (AMD EPYC).", "Together these used 58 vCPU-minutes."]}}